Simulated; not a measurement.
{"formula": "Na2Sb4O7", "space_group": "C2/c", "property": "point defect", "of": {"defect": "Sn on Sb's site", "site": ["Sb", "8f", 0.1421, 0.2453, 0.682]}, "method": {"name": "r²SCAN supercell at one k-point, searched from several starting structures in PBEsol, relaxed in VASP, given its energies by single points in our DFT code, corrected for its size, and set against HSE06's band edges", "program": "VASP 6.6.1 for the supercells' structures, with our DFT code for their energies, our DFT code for the band edges and the permittivity, and pydefect 0.10.1 for the correction", "known_error": "Twenty donors' levels were 0.15 eV from measured ones on average, but the seven deeper than 0.1 eV were 0.4 off and the worst 1.4; formation energies were 0.5 eV off for Schottky and Frenkel pairs, nearly all in halides, and a like calculation of neutral oxygen vacancies was 0.8 eV off. All those tests but the oxygen vacancies' had VASP's energies for the supercells, and not our DFT code's. The cells weren't relaxed again in our DFT code, which would usually change the energies only slightly. A capture's relaxation and emission peak are more sensitive to that."}, "notes": ["Charges from +1 to −1 were calculated, in a supercell of 52 atoms whose images lie 10.2 Å apart. There, at one mean-value k-point, away from Γ, VASP relaxed nine defect structures with PBEsol, and then, with r²SCAN, the best at each charge that the defect held. A relaxation stops, often at its first step in the second functional, once it is predicted to gain under 4 meV more in the first or 8 meV in the second, and that gain is counted. One that runs out of steps may have up to 50 meV left. The size correction (after Kumagai and Oba) uses a static permittivity of 9 to 22 by axis. Of two sites it is on the one that is lowest at a charge of −1, by 0.02 eV in PBEsol. Its other charges were started only there, and on another site its levels may differ.", "The remaining notes are on the crystal's structure and ground state.", "The gap in r²SCAN is typically 20 to 30% too narrow, by our tests."], "caution": "Some of these results are doubtful; see the notes after them.", "structure": {"cell": {"a": 11.259, "b": 16.712, "c": 5.688, "beta": 117}, "sites": [["Na", "8f", 0.0801, 0.0931, 0.0731], ["Sb", "8f", 0.1421, 0.2453, 0.682], ["Sb", "8f", 0.214, 0.4318, 0.2758], ["O", "4e", 0, 0.8044, 0.25], ["O", "8f", 0.1357, 0.1357, 0.4932], ["O", "8f", 0.2067, 0.3158, 0.0422], ["O", "8f", 0.1935, 0.0131, 0.8996]], "relaxed_in": "r²SCAN", "starting_structure": "a measured one from the Crystallography Open Database"}, "values": {"host_band_gap_eV": 4.04, "stable_charges": [1, 0, -1], "transition_levels": [{"charges": "+1/0", "above_valence_band_eV": 1.1, "below_conduction_band_eV": 2.93}, {"charges": "0/-1", "above_valence_band_eV": 1.44, "below_conduction_band_eV": 2.6}], "formation_energy_with_fermi_level_at_valence_band_top_eV": {"+1": 0.48, "0": 1.59, "-1": 3.03}, "formation_energy_with_fermi_level_in_mid_gap_eV": 1.01, "growth_for_these_energies": {"favours_the_defect": "most", "chemical_potentials_from_elements_at_0_K_eV": {"Sn": -0.79, "Sb": 0.0}, "in_equilibrium_with": ["elemental Sb", "solid SnO₂ from the Materials Project", "solid Na₂SnO₃ from the Materials Project"]}, "unpaired_electrons": {"+1": 0, "0": 1, "-1": 0}, "capture_of_a_carrier": {"charge_before": 0, "captures": "electron", "zero_phonon_line_eV": 2.6, "relaxation_energy_eV": 1.14, "mean_phonon_energy_meV": 50, "huang_rhys_factor": 22.7, "classical_barrier_to_nonradiative_capture_eV": 0.47, "emission_peak_if_radiative_eV": 1.46, "emission_width_at_300_K_eV": 0.65}}, "ground_state": {"method": "r²SCAN", "program": "our DFT code", "energy_above_hull_meV_per_atom": 0, "magnetic_order": "none"}, "notes_on_the_results": {"notes": ["Aligned by the mean electrostatic potential, HSE06's valence-band top lies 0.45 eV below r²SCAN's, and its conduction-band bottom 0.24 eV above r²SCAN's, whose gap is 3.35 eV with the supercell's settings. These values leave out spin–orbit coupling, which hardly changes the ground state's gap. Unless it is said below, a deep level stays put while those edges move, so its depth changes by that edge's shift.", "The formation energies and levels are from single points in our DFT code with r²SCAN, at the same k-point, on the structures that VASP relaxed: the perfect cell's and the defect's at charges of +1, 0 and −1. The elements' energies are our DFT code's too, as the chemical potentials are. The structures, the spins, the orbitals that decide which states count and the relaxation that follows a capture are VASP's. So are r²SCAN's own gap and band edges above, and the energy by which the perfect crystal traps a carrier, which therefore compares only roughly with the energies here.", "At a charge of −1, it has 4 O at 2.09 to 2.31 Å, where Sb had 4 O at 1.99 to 2.18 Å. At a charge of 0, with one unpaired electron and 44% of the atoms' spin on one Sn, it has 4 O at 2.01 to 2.13 Å, where Sb had 4 O at 1.99 to 2.18 Å. At a charge of +1, it has 4 O at 1.97 Å, where Sb had 4 O at 1.99 to 2.18 Å, and lies 0.7 Å off the site.", "At a charge of 0 the defect can capture an electron from the conduction-band bottom, which frees 2.60 eV. The atoms then move, by 4.2 amu^½ Å in mass-weighted distance, and give 1.14 eV to phonons, so the emission peaks at 1.46 eV. Of that relaxation, 0.39 eV is the correction for the cell's size, mostly for the ions' polarisation beyond it. The motion and its forces are only those within the cell. By the forces that set off that motion, the phonons' mean energy is 50 meV, and so the Huang–Rhys factor is 23. That makes the band 0.56 eV wide at half its height in the cold, and 0.65 eV at 300 K. The two states' parabolas cross 0.47 eV up, which is the classical barrier to capture without light. Any error in HSE06's gap passes into these energies. Stiff modes rule the phonons' mean energy, so the Huang–Rhys factor is a lower bound. The electron is taken from its band's edge, though by this method it first traps itself in this crystal, by 0.43 eV, which would lower the zero-phonon line by as much. In our tests in GaN, this method's emission peaks were 0.15 to 0.9 eV too low.", "O₂ is taken as no richer than at 1000 K and 1 bar, and all else is at 0 K. With the Fermi level less than 1.01 eV below the conduction-band bottom its energy is below zero, so it would form until it had pushed the Fermi level back.", "Only the nearest neighbours are listed, so longer bonds may be left out. HSE06 often makes so wide a gap too narrow, by a few tenths of an eV or, in the widest, by over 2 eV, so levels may lie further from one edge or both than is given, and one just inside the true gap may be missed. The edges' error also passes into the formation energies of charged states, and of those with a shallow or localised carrier."]}, "run_times": {"this_property": ["Our DFT code, r²SCAN single point (26 atoms, 24 k-points): 17 s on 4 vCPUs (Intel Xeon).", "Our DFT code, HSE06 single point with band energies (26 atoms, 18 k-points, bands at 3 k-points): 2.5 min on 16 vCPUs (Intel Xeon).", "Our DFT code, r²SCAN single point with band energies (26 atoms, 45 k-points, bands at 4 k-points): 13 s on 16 vCPUs (Intel Xeon).", "Our DFT code, r²SCAN DFPT Γ-point phonons, permittivity and Born charges with their ground state (26 atoms, 24 k-points, further k-points of its own for the field's response): 2.4 min on 16 vCPUs (Intel Xeon).", "pydefect, finite-size charge corrections, 10 runs: 2 to 3 s each on 4 vCPUs (AMD EPYC), summing to 22 s.", "Our DFT code, r²SCAN single point, 4 runs (52 atoms, 1 k-point): from 22 s (charged cell) to 37 s (spin-polarised) on 4 vCPUs (Intel Xeon), summing to 1.8 min.", "Its runs, timed or not, include those on the perfect crystal, and any on an element, but not those behind its hull of competing phases."]}}